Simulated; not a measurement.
{"formula": "Sm2Te4O11", "space_group": "C2/c", "property": "band gap", "method": {"name": "HSE06, without phonons or spin–orbit coupling, but for the values that name the coupling", "program": "our DFT code"}, "notes": ["HSE06's band edges were sought on its k-mesh, at points where the ground state's bands lie at or near their edges, and where its own levels pointed to a narrower gap. So a place that symmetry doesn't fix is usually taken from those bands, and is only rough.", "Real 4f levels can lie within the gap, and absorb light below it.", "Coordinates of k are in the reciprocal axes of the conventional cell.", "The remaining notes are on the crystal's structure and ground state.", "Sm is calculated as trivalent, with its 4f electrons held in the core, so their moment and levels are left out. Its PAW file is pslibrary's, regenerated with an added f projector that was set by agreement with VASP.", "Sm's empty 4f level may really lie below the conduction band, and narrow the gap.", "The ground state's values with spin–orbit coupling are our DFT code's without it, plus the changes that VASP finds in r²SCAN, since our DFT code can't add it with our PAW files that hold 4f electrons in the core."], "structure": {"cell": {"a": 12.563, "b": 5.202, "c": 16.299, "beta": 105.55}, "sites": [["Sm", "8f", 0.118, 0.2465, 0.037], ["Te", "8f", 0.1198, 0.2233, 0.6997], ["Te", "8f", 0.1304, 0.2197, 0.3736], ["O", "4e", 0, 0.6519, 0.25], ["O", "8f", 0.0245, 0.0887, 0.5982], ["O", "8f", 0.0718, 0.3831, 0.4542], ["O", "8f", 0.1462, 0.4471, 0.1694], ["O", "8f", 0.2078, 0.0418, 0.9445], ["O", "8f", 0.2525, 0.4337, 0.3733]], "relaxed_in": "r²SCAN", "starting_structure": "a measured one from the Crystallography Open Database"}, "values": {"band_gap_eV": 4.64, "gap_type": "indirect", "valence_top_at": "Γ", "conduction_bottom_at": "near k = (0, 0.57, 0)", "least_direct_gap_eV": 4.79, "least_direct_gap_at": "near k = (1, 0.39, 0)", "band_gap_with_spin_orbit_eV": 4.61, "least_direct_gap_with_spin_orbit_eV": 4.76}, "ground_state": {"method": "r²SCAN", "program": "our DFT code", "energy_above_hull_meV_per_atom": 0, "band_gap_eV": 3.82, "band_gap_with_spin_orbit_eV": 3.79, "magnetic_order_without_4f_moments": "none"}, "notes_on_the_results": {"notes": ["The gap with spin–orbit coupling is HSE06's, less the 0.03 eV that the coupling takes from the gap in VASP's r²SCAN on this structure. That is only an estimate. The least direct gap with it is estimated in the same way. The coupling can't be added in our DFT code, since our PAW files with 4f electrons in the core are only scalar-relativistic."], "on_the_method": {"known_error": "In our tests on crystals other than halides to which it gave 4 to 6 eV, HSE06 missed 14 measured band gaps by 0.4 eV on average, nearly always too narrow, and 28 edges of absorption by as much, either way."}}, "run_times": {"this_property": ["Our DFT code, HSE06 single point with band energies (34 atoms, 15 k-points, bands at 7 k-points): 7.9 min on 16 vCPUs (AMD EPYC)."]}}